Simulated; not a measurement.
{"formula": "MgGeN2", "space_group": "Cm", "property": "point defect", "of": {"defect": "Co on Mg's site", "site": ["Mg", "2a", 0, 0, 0]}, "method": {"name": "HSE06 supercell at one k-point, with the atoms held where r²SCAN left them after a search in PBEsol, and corrected for its size", "program": "VASP 6.6.1, with our DFT code for the band gap and the permittivities, and pydefect 0.10.1 for the correction", "known_error": "Twelve levels of V to Ni in five semiconductors, none an oxide or halide, lay 0.2 eV too near the valence band on average and up to 0.75."}, "notes": ["VASP then ran HSE06 on four of the defect's structures and on the perfect cell, with the atoms held. Those are the states that were stable in r²SCAN or might become so, with any other spin that lay lowest in PBEsol but that neither of the two could hold, and the hybrid hasn't tested any other charge. The valence-band top is the perfect cell's highest level, moved by r²SCAN's step from its k-point to the true top, and the gap of 2.8 eV is HSE06's by our DFT code.", "Only the nearest neighbours are listed, so longer bonds may be left out.", "The remaining notes are on the crystal's structure and ground state.", "The gap in r²SCAN is typically 20 to 30% too narrow, by our tests."], "caution": "Some of these results are doubtful; see the notes after them.", "values": {"host_band_gap_eV": 2.76, "stable_charges": [1, 0], "further_charges_may_be_stable": true, "transition_levels": [{"charges": "+1/0", "above_valence_band_eV": 0.57, "below_conduction_band_eV": 2.19}]}, "structure": {"cell": {"a": 10.547, "b": 3.149, "c": 5.738, "beta": 98.56}, "sites": [["Mg", "2a", 0, 0, 0], ["Mg", "2a", 0.2491, 0, 0.7536], ["Ge", "2a", 0.4955, 0, 0.5144], ["Ge", "2a", 0.7463, 0, 0.2661], ["N", "2a", 0.2004, 0, 0.0944], ["N", "2a", 0.4428, 0, 0.7956], ["N", "2a", 0.6728, 0, 0.5405], ["N", "2a", 0.9296, 0, 0.3325]], "relaxed_in": "r²SCAN", "starting_structure": "a calculated one from the Alexandria database"}, "ground_state": {"method": "r²SCAN", "program": "our DFT code", "energy_above_hull_meV_per_atom": 99, "magnetic_order": "none"}, "notes_on_the_results": {"notes": ["Charges from +3 to −1 were calculated, in a supercell of 80 atoms whose images lie 10.5 Å apart. There, at one mean-value k-point, away from Γ, VASP relaxed 27 defect structures with PBEsol, and then, with r²SCAN, the best at each charge that the defect held. A relaxation stops, often at its first step in the second functional, once it is predicted to gain under 4 meV more in the first or 8 meV in the second, and that gain is counted. One that runs out of steps may have up to 50 meV left. The size correction (after Kumagai and Oba) uses a static permittivity of 7.8 to 10.1 by axis. Of two sites it is on the one that is lowest at a charge of +1, by 0.34 eV in PBEsol. Its other charges were started only there, and on another site its levels may differ.", "As the Fermi level rises through the gap, the defect's charge goes from +1 to 0. (+1/0) lies 0.57 eV above the valence-band top and 2.19 eV below the conduction-band bottom. No negative state was found to be stable in the gap.", "Counting from the valence-band top, the study from r²SCAN's energies, in the same gap, has (+1/0) at 0.96 eV.", "At a charge of +1, with four unpaired electrons and 79% of the atoms' spin on one Co, it has 4 N at 1.91 to 2.07 Å, where Mg had 4 N at 2.00 to 2.15 Å. At a charge of 0, with three unpaired electrons and 92% of the atoms' spin on one Co, it has 4 N at 1.94 to 2.13 Å, where Mg had 4 N at 2.00 to 2.15 Å.", "Where Co has a partly filled d or f shell, its levels are less sure, since its structures and spins come from semilocal functionals, and a hybrid too can misplace such a shell. At a charge of +3 a state with two unpaired electrons lay lowest in PBEsol, but had some of its charge in a band. So the one that was kept, with no unpaired electrons, may be an excited state, and that charge more stable than it seems.", "These further numbers aren't settled. A state at a charge of +3 isn't counted, since a carrier is held only weakly or loosely, and a distortion that wasn't calculated might trap it. If it is counted, then by HSE06's own states, at +3, +2, +1 and 0, the uncounted state at a charge of +3 misses being stable by 1.49 eV. The energy of so spread a hole depends on the cell. At its one k-point, the perfect crystal's highest filled level lies 0.27 eV below the valence-band top, and the hole gains up to 0.14 eV by exchange with itself.", "In r²SCAN another spin lay about as low at a charge of +1. The hybrid may not have been run with that spin, so such a charge may be more stable than it seems here.", "HSE06 often makes so wide a gap too narrow, by a few tenths of an eV or, in the widest, by over 2 eV, so levels may lie further from one edge or both than is given, and one just inside the true gap may be missed.", "The remaining notes are on the crystal's structure and ground state.", "The crystal lies 99 meV per atom above another structure of this formula, one from the Materials Project in space group Pna2_1."]}, "run_times": {"this_property": ["Our DFT code, r²SCAN single point (8 atoms, 96 k-points): 9 s on 4 vCPUs (Intel Xeon).", "Our DFT code, HSE06 single point with band energies (8 atoms, 96 k-points, bands at 2 k-points): 14 min on 16 vCPUs (Intel Xeon).", "Our DFT code, r²SCAN single point with band energies (8 atoms, 225 k-points, bands at 4 k-points): 12 s on 4 vCPUs (Intel Xeon).", "Our DFT code, r²SCAN DFPT Γ-point phonons, permittivity and Born charges with their ground state (8 atoms, 160 k-points, further k-points of its own for the field's response): 42 s on 16 vCPUs (Intel Xeon).", "pydefect, finite-size charge corrections, 34 runs: 1 to 3 s each on 4 vCPUs, summing to 71 s.", "Its runs, timed or not, include those on the perfect crystal, and the semilocal search for the defect's structures."]}}